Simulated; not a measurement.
{"formula": "U2Ti", "space_group": "P6/mmm", "property": "electric field gradients and quadrupole couplings", "method": {"name": "r²SCAN", "program": "dft", "known_error": "In our tests on 74 crystals, 83 quadrupole couplings of various elements lay typically 10% from the measured ones, and within 25% four times in five, though small ones can be far off."}, "notes": ["The gradients are for atoms at rest. Vzz is the tensor's principal value of largest size. A coupling is the size of eQVzz/h, for the isotope's tabulated quadrupole moment Q (Stone, IAEA, INDC(NDS)-0833, 2021).", "Spin–orbit coupling is left out, which can move the gradients at and beside U. In our tests it moved some heavy elements' by next to nothing, and Bi's in Bi₂Se₃ by over half.", "The remaining notes are on the crystal's structure and ground state.", "DFT can miss strong correlation in the 5f bands of uranium, so the real states at the Fermi level may be quite different."], "caution": "The crystal's structure or ground state is in some doubt; see the notes after the results.", "structure": {"cell": {"a": 4.749, "c": 2.784}, "sites": [["U", "2c", "1/3", "2/3", 0], ["Ti", "1b", 0, 0, 0.5]], "relaxed_in": "r²SCAN", "starting_structure": "a measured one from the Crystallography Open Database"}, "values": {"sites": {"U": {"Vzz_1e21_V_per_m2": null}, "Ti": {"Vzz_1e21_V_per_m2": -1.88, "asymmetry": 0.0, "Vzz_axis": "along c (towards a neighbouring Ti)", "isotope": "49Ti", "quadrupole_coupling_size_MHz": 11.2, "highest_NQR_line_MHz": 2.4}}}, "ground_state": {"method": "r²SCAN", "program": "dft", "energy_above_hull_meV_per_atom": 0, "magnetic_order": "none"}, "notes_on_the_results": {"notes": ["In 10²¹ V/m², Vzz comes out as +28.2 (asymmetry 0.00) at U. That isn't given as a value, since the f shell may be partly filled, and this calculation can't be relied on for which of its orbitals are filled.", "The remaining notes are on the crystal's structure and ground state.", "Its volume ends 5% smaller than in the measured structure from which it began, which is beyond the usual error."]}, "run_times": {"this_property": ["r²SCAN single point with electric field gradients (3 atoms, 23,040 k-points): 30 s on 16 vCPUs (AMD EPYC).", "r²SCAN single point with electric field gradients (3 atoms, 8,381 k-points): 33 s on 4 vCPUs (AMD EPYC).", "Together these used 10 vCPU-minutes."]}}